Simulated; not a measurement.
{"formula": "Ca6P3N", "space_group": "R-3", "property": "orbital make-up of the electronic states", "method": {"name": "r²SCAN+rVV10, with Löwdin's projections of the states", "program": "our DFT code", "known_error": "In our tests on 61 crystals, our DFT code and VASP agreed within 0.05 eV on a centre and 1 point on a share nine times in ten, but another choice of orbitals often changes a share by 10 to 60% of itself, and typically moves a centre by 0.1 eV, or by 0.3 for an early metal's d and 0.7 for a metal's p."}, "notes": ["Our DFT code projects the states on free atoms' orbitals, made orthogonal by Löwdin's method, and our own script averages over energy, so counts and shares are approximate.", "A shell's centre is the mean energy of the middle 80% of its filled states, over all its element's atoms, and its marks are the means around their 10% and 90% points. Its count includes its share of the bonds, so a formally empty shell has one too.", "What a shell has below the lowest energy that is counted, as in the 2s bands of N, O and F, is left out, so its count can be short.", "Energies are from the valence-band top, and states are counted down to −12 eV. A shell may have gaps between its marks, so its centre is a mean and needn't be a level. Weight in a distant band can pull a mark far out, and the centre too.", "The shares of the highest filled and the lowest empty state are means over any states that are degenerate with them. Those within 0.3 eV can differ, since a flatter band nearby can outweigh that state.", "The empty d shell of Ca is projected on for the shares, and not for the counts.", "The d shell of Ca is wide enough to take in part of the neighbours' states, so its weight in the filled states can be too high.", "The remaining notes are on the crystal's structure and ground state.", "The gap in r²SCAN+rVV10 is typically 20 to 30% too narrow, by our tests."], "caution": "Some of these results are doubtful; see the notes after them.", "structure": {"cell": {"a": 11.776, "c": 12.91}, "sites": [["Ca", "18f", 0.0298, 0.1842, 0.3942], ["Ca", "18f", 0.0313, 0.1975, 0.9016], ["P", "18f", 0.0462, 0.2708, 0.6912], ["N", "3a", 0, 0, 0], ["N", "3b", 0, 0, 0.5]], "relaxed_in": "r²SCAN+rVV10", "starting_structure": "a calculated one from the Alexandria database"}, "values": {"filled_shells": {"P 3p": {"electrons_per_atom": 5.0, "centre_eV": -0.9, "lower_mark_eV": -1.9, "upper_mark_eV": -0.2}, "N 2p": {"electrons_per_atom": 4.9, "centre_eV": -0.93, "lower_mark_eV": -1.8, "upper_mark_eV": -0.2}}, "shares_within_0.3_eV_of_the_valence_band_top_percent": {"P 3p": 56, "N 2p": 21, "Ca 3d": 20, "the rest": 3}, "shares_within_0.3_eV_of_the_conduction_band_bottom_percent": {"Ca 3d": 28, "P 3p": 6, "N 2p": 1, "the rest": 66}, "shares_of_the_highest_filled_state_percent": {"P 3p": 48, "N 2p": 34, "Ca 3d": 15, "the rest": 3}, "shares_of_the_lowest_empty_state_percent": {"Ca 3d": 22, "P 3p": 2, "the rest": 76}}, "ground_state": {"method": "r²SCAN+rVV10", "program": "our DFT code", "energy_above_hull_meV_per_atom": 72, "magnetic_order": "none"}, "notes_on_the_results": {"notes": ["The rest of the states lies in shells that aren't named, such as most elements' outer s, or in no orbital, as between the atoms. At the conduction-band bottom it is so large that the named shells are a poor description. Most metals' empty p shells aren't projected on, so their neighbours' counts and shares take in part of that weight."]}, "run_times": {"this_property": ["Our DFT code, r²SCAN+rVV10 single point with density of states, 2 runs (20 atoms, 3×3×3 k-mesh, 7×7×7 k-mesh for the density of states): 31 to 32 s each on 16 vCPUs (AMD EPYC).", "Of these, the runs added for the analysis of the shells (methods run: r²SCAN+rVV10) used 8.5 vCPU-minutes.", "Of these, the runs added for the analysis of the band edges (methods run: r²SCAN+rVV10) used 8.3 vCPU-minutes.", "A calculation may also rest on runs that weren't added for it."]}}